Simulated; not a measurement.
{"formula": "Zr2RhCu", "space_group": "Amm2", "property": "optical response and colour of a metal", "method": {"name": "r²SCAN", "program": "dft", "known_error": "In our tests on 21 metals, its reflectance near 633 nm missed the measured one by 4 percentage points in the median, but by 19 to 28 in copper, TiN and AuAl₂, and in an earlier test by 38 in VN."}, "notes": ["The spectrum is that of independent particles, without local fields or spin–orbit coupling. The free electrons' damping isn't calculated, but taken as 0.1 eV. The transitions between bands are smeared by 0.1 eV, and their lifetimes, which would smooth peaks and dips, are left out.", "A reflectance is a flat surface's at normal incidence, and the colour is that of its mirror reflection in daylight. They and ε are means over polarisations. The film is free-standing and has that mean ε, and the sunlight is AM1.5G. The sphere is far smaller than the wavelength, and a value for a range is a mean over photon energy.", "r²SCAN puts the filled d bands of Cu too high, so any transitions from them begin too low, in a true metal by some tenths of an eV.", "The lowest plasmon is taken as the first energy at which ε₁ rises through zero with an ε₂ under 2, or under 5 if that zero is sharp. The strongest peak of energy loss can lie far higher. Over 8 eV ε₁ often grazes zero, so the plasmon can be many eV wide, and another zero could have counted. Its energy hasn't been tested against measurement."], "caution": "The crystal's structure or ground state is in some doubt; see the notes after the results.", "values": {"unscreened_plasma_energy_of_free_electrons_eV": 3.39, "least_unscreened_plasma_energy_over_polarisations_eV": 3.13, "polarisation_of_plasmon_and_onset": "along c", "lowest_plasmon_eV": 15.02, "interband_onset_eV": null, "reflectance_percent": {"450 nm": 49, "550 nm": 51, "633 nm": 53, "650 nm": 54}, "permittivity_at_633_nm": {"ε1": -1.2, "ε2": 18}, "interband_ε2": {"0.5 eV": 94, "0.75 eV": 66, "1 eV": 44, "1.25 eV": 35, "1.5 eV": 26, "2 eV": 17, "3 eV": 16, "5 eV": 9.2}, "plasmonic_quality_−ε1/ε2_at_633_nm": 0.07, "colour_CIELAB": {"L*": 77, "a*": 1, "b*": 2, "C*": 2}, "sunlight_absorbed_by_an_opaque_piece_percent": 41, "daylight_through_a_10_nm_film_percent": 26, "width_of_hyperbolic_range_eV": 0.0, "absorption_of_a_small_sphere_in_water_um2_per_um3": {"400 to 700 nm": 15, "700 to 1350 nm": 4.9}, "mean_interband_ε2_from_800_to_2500_nm": 49}, "structure": {"cell": {"a": 4.192, "b": 3.363, "c": 10.179}, "sites": [["Zr", "2a", 0, 0, 0], ["Zr", "2b", 0.5, 0, 0.2811], ["Rh", "2a", 0, 0, 0.7265], ["Cu", "2b", 0.5, 0, 0.5557]], "relaxed_in": "r²SCAN", "starting_structure": "a calculated one from the Alexandria database"}, "ground_state": {"method": "r²SCAN", "program": "dft", "energy_above_hull_meV_per_atom": 23, "magnetic_order": "none"}, "notes_on_the_results": {"notes": ["The free electrons' plasma energy is 3.39 eV (3.1 along a, 3.5 along b and 3.5 along c). The plasmon is given for light polarised along c, where the crystal conducts best. That polarisation's ε₁ first rises through zero at 1.95 eV, but with an ε₂ of 17 that is too damped to count as a plasmon. The lowest zero that is sharp, or has little loss, is the plasmon at 15.02 eV.", "For light polarised along c, the ε₂ of the transitions between bands is already over 1 at 0.3 eV, the lowest energy that is looked at, so no onset is given. A clear window, in which it stays under 1 just above the plasmon, is looked for only where the plasmon lies under 5 eV.", "At 633 nm, by axis, ε is 2.2 + 16i along a, −5.8 + 19i along b and 0.06 + 17i along c. Depending on the polarisation, it reflects 48% along a, 60% along b and 51% along c, a contrast of 11 points by the unrounded values.", "The absorption of a small sphere of it in water has no strong, clear peak between 0.5 and 5 eV, but rises to 58 μm² per μm³ by 5 eV. The sphere's plasmon needs ε₁ near −3.5 and a small ε₂.", "From 1.87 eV to 4.06 eV, ε₁ is negative for one polarisation and positive for another, and that is the widest of several such stretches. But to count as hyperbolic it has to be larger in size than ε₂ in both, and no such range is 0.05 eV wide. Within that stretch it comes nearest at 2.10 eV, where ε is 4.0 + 17i along a, −4.1 + 17i along b and 1.5 + 17i along c.", "The remaining notes are on the crystal's structure and ground state.", "The crystal's relaxation began in space group Pm with 4 atoms in the primitive cell, and ended within 0.03 Å of the higher symmetry of space group Amm2.", "The crystal lies 23 meV per atom above another structure of this formula, one from Alexandria in space group P2_1/m."]}, "run_times": {"this_property": ["r²SCAN single point with independent-particle optics (4 atoms, 756 k-points, 378-point k-mesh for the optics, 68 bands, k·p interpolation between the k-points): 2.0 min on 4 vCPUs (Intel Xeon)."]}}